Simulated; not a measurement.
{"material": "amorphous Ge₃₆Sb₁₈Se₂₅.₃Te₂₀.₇", "family": "chalcogenide glasses", "design": {"Ge": 36, "As": 0, "Sb": 18, "Si": 0, "Ga": 0, "chalcogens": {"Se": 55, "Te": 45}}, "nominal_atomic_percent": {"Ge": 36, "Sb": 18, "Se": 25.3, "Te": 20.7}, "method": "A learned potential (a NEP fitted to r²SCAN-D3) cooled 16 melts of about 400 atoms from 1400 K at 0.5 K/ps in LAMMPS. The melts were cooled under 0.1 GPa, which was then released. The densities and neighbours are the potential's, at 300 K, over the 16 that stayed amorphous. The mean coordination counts an atom's neighbours, which lie within 1.18 times the sum of the covalent radii. The neighbours are counted in the same way. The rest are means over small cells, which the potential quenched faster. r²SCAN-D3 in the DFT code relaxed the atoms without spin, in a cell whose volume the potential had set, and HSE06 was run on the result. A gap lies between a cell's highest filled and lowest empty levels at Γ. The gap without tail states leaves about four orbitals per hundred atoms out of each band. The formation energy is from the elements' crystals, with no correction. The quench is many orders of magnitude faster than any real melt's, and the glass has no hydrogen or pores, so a deposited film may be denser or lighter. This composition may crystallise or unmix when it is really melted. In tests r²SCAN-D3 lowered the potential's resting cells by 20 to 75 meV/atom, so the potential's structures are approximate.", "check_against_measurements": {"summary": "This method's density was compared with 44 bulk chalcogenide glasses. It was 5% low on average and 12% low at worst, and a change between any two was off by 4.4% (root mean square). Between like glasses of one series it did no better than keeping the volume of an atom constant. The error follows the composition, for a reason that is unchecked. Ge–As–Se glasses with at most 25% Ge and at least 60% Se were 6 to 10% too light and GeS₂ 12%, while selenides with 33 to 40% Ge were within 2%, glasses with Ga within about 3%, and tellurides 0 to 5% too light. The number density is the same quantity over the known mean mass, so it has the same errors. No deposited film was compared, and nor was any gap, formation energy or coordination number.", "properties": {"density": {"bar": "met", "least_change_taken_as_resolved": "13%"}, "number density": {"bar": "met", "least_change_taken_as_resolved": "13%"}}}, "density_g_per_cm3": {"mean": 5.218, "standard_error": 0.008}, "atoms_per_nm3": {"mean": 33.266, "standard_error": 0.053}, "mean_coordination": {"mean": 3.067, "standard_error": 0.007}, "formation_energy_ev_per_atom": {"mean": -0.028, "standard_error": 0.003}, "r2scan_gap_ev": {"mean": 0.604, "standard_error": 0.037}, "r2scan_gap_without_tail_states_ev": {"mean": 1.119, "standard_error": 0.016}, "hse06_gap_ev": {"mean": 0.831, "standard_error": 0.036}, "hse06_gap_without_tail_states_ev": {"mean": 1.421, "standard_error": 0.014}, "each_glass_density_g_per_cm3": [5.225, 5.186, 5.194, 5.234, 5.221, 5.241, 5.222, 5.179, 5.125, 5.219, 5.239, 5.224, 5.257, 5.229, 5.264, 5.227], "neighbours": {"Ge": {"Ge": {"number": 1.014, "distance_angstrom": 2.536}, "Sb": {"number": 0.448, "distance_angstrom": 2.744}, "Se": {"number": 1.291, "distance_angstrom": 2.481}, "Te": {"number": 0.985, "distance_angstrom": 2.735}}, "Sb": {"Ge": {"number": 0.897, "distance_angstrom": 2.744}, "Sb": {"number": 0.91, "distance_angstrom": 2.966}, "Se": {"number": 0.661, "distance_angstrom": 2.717}, "Te": {"number": 0.935, "distance_angstrom": 2.957}}, "Se": {"Ge": {"number": 1.837, "distance_angstrom": 2.481}, "Sb": {"number": 0.47, "distance_angstrom": 2.717}}, "Te": {"Ge": {"number": 1.712, "distance_angstrom": 2.735}, "Sb": {"number": 0.813, "distance_angstrom": 2.957}, "Te": {"number": 0.012, "distance_angstrom": 3.01}}}, "small_cells": {"asked": 6, "relaxed": 6, "with_hse06": 6, "whose_relaxation_ended_early": 0, "with_crystalline_order": 0}, "run_times": ["a learned potential's quench at 0.5 K/ps in LAMMPS, 4 melts to a run, 4 runs (399 to 400 atoms): 5,667 to 7,605 s each on 4 vCPUs (AMD EPYC).", "a learned potential's quench of 6 small cells in LAMMPS (78 atoms): 212 s on 4 vCPUs (AMD EPYC).", "r²SCAN-D3 relaxation, 6 runs (77 to 80 atoms): 72 to 411 s each on 16 vCPUs (AMD EPYC, Intel Xeon).", "r²SCAN-D3 single point, 6 runs (77 to 80 atoms): 8 to 24 s each on 16 vCPUs (AMD EPYC, Intel Xeon).", "HSE06 single point, 6 runs (77 to 80 atoms): 36 to 63 s each on 16 vCPUs (AMD EPYC, Intel Xeon)."]}